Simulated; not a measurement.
{"formula": "CsKNa2I4", "space_group": "P2/m", "property": "electric field gradients and quadrupole couplings", "method": {"name": "r²SCAN+rVV10", "program": "dft", "known_error": "In our tests on 74 crystals, 83 quadrupole couplings of various elements lay typically 10% from the measured ones, and within 25% four times in five, though small ones can be far off."}, "notes": ["The gradients are for atoms at rest. Vzz is the tensor's principal value of largest size. A coupling is the size of eQVzz/h, for the isotope's tabulated quadrupole moment Q (Stone, IAEA, INDC(NDS)-0833, 2021). A site's number counts its element's sites in the structure's order.", "Spin–orbit coupling is left out, which can move the gradients at and beside I. In our tests it moved some heavy elements' by next to nothing, and Bi's in Bi₂Se₃ by over half.", "The remaining notes are on the crystal's structure and ground state.", "The gap of a halide in r²SCAN+rVV10 is typically 25 to 35% too narrow, by our tests.", "With spin–orbit coupling a gap in r²SCAN+rVV10 is usually too narrow, so it needn't be nearer the real one than the gap without."], "structure": {"cell": {"a": 8.357, "b": 4.781, "c": 8.602, "beta": 108.61}, "sites": [["Cs", "1a", 0, 0, 0], ["K", "1e", 0.5, 0.5, 0], ["Na", "1f", 0, 0.5, 0.5], ["Na", "1g", 0.5, 0, 0.5], ["I", "2m", 0.2508, 0, 0.7178], ["I", "2n", 0.2754, 0.5, 0.2916]], "relaxed_in": "r²SCAN+rVV10", "starting_structure": "a calculated one from the Alexandria database"}, "values": {"sites": {"Cs": {"Vzz_1e21_V_per_m2": -4.43, "asymmetry": 0.58, "isotope": "133Cs", "quadrupole_coupling_size_MHz": 0.368, "highest_NQR_line_MHz": 0.076}, "K": {"Vzz_1e21_V_per_m2": -0.86, "asymmetry": 0.33, "isotope": "39K", "quadrupole_coupling_size_MHz": 1.26, "highest_NQR_line_MHz": 0.64}, "Na1": {"Vzz_1e21_V_per_m2": 0.169, "asymmetry": 0.73, "isotope": "23Na", "quadrupole_coupling_size_MHz": 0.425, "highest_NQR_line_MHz": 0.23}, "Na2": {"Vzz_1e21_V_per_m2": 0.146, "asymmetry": 0.79, "isotope": "23Na", "quadrupole_coupling_size_MHz": 0.367, "highest_NQR_line_MHz": 0.202}, "I1": {"Vzz_1e21_V_per_m2": -4.0, "asymmetry": 0.49, "Vzz_axis": "towards a neighbouring Na", "isotope": "127I", "quadrupole_coupling_size_MHz": 66.5, "highest_NQR_line_MHz": 19.1}, "I2": {"Vzz_1e21_V_per_m2": 4.08, "asymmetry": 0.53, "Vzz_axis": "along its bonds to K and Na", "isotope": "127I", "quadrupole_coupling_size_MHz": 67.9, "highest_NQR_line_MHz": 19.4}}}, "ground_state": {"method": "r²SCAN+rVV10", "program": "dft", "energy_above_hull_meV_per_atom": 42, "magnetic_order": "none"}, "notes_on_the_results": {"notes": ["By Löwdin's projections, I1's p orbital along the axis of Vzz holds 1.86 electrons, and the two across it 1.89 each on average; I2's p orbital along the axis of Vzz holds 1.88 electrons, and the two across it 1.85 each on average. These counts move charge from anions to cations, so they compare only between sites with like neighbours, and to about 0.03 electron. In our tests an imbalance of under 0.2 electron followed the gradient poorly."]}, "run_times": {"this_property": ["r²SCAN+rVV10 single point with electric field gradients (8 atoms, 120 k-points): 29 s on 4 vCPUs (Intel Xeon).", "r²SCAN+rVV10 single point (8 atoms, 120 k-points): 42 s on 4 vCPUs (Intel Xeon).", "Together these used 4.7 vCPU-minutes."]}}